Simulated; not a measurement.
{"formula": "SrCoAs2", "space_group": "Cmcm", "property": "altermagnetism and spin splitting", "method": {"name": "r²SCAN", "program": "dft", "known_error": "Its classing of a given order agreed with a second analysis for all 137 antiferromagnets in our tests, so it is as sure as the calculated order and structure."}, "notes": ["In the calculated order, spins are opposed in half of the Co–Co pairs at 3.72 Å and in all at 4.39 Å. The real crystal's pattern can be another.", "The remaining notes are on the crystal's structure and ground state.", "r²SCAN puts the magnetic metals Cr, Fe and Co too low in energy beside many of their compounds, so one that has been made can seem unstable, most of all where that element is among its competing phases.", "r²SCAN can give a metal moments that are too large, or that the real one lacks, and can choose the wrong order."], "caution": "The crystal's structure or ground state is in some doubt; see the notes after the results.", "structure": {"cell": {"a": 4.39, "b": 16.407, "c": 4.417}, "sites": [["Sr", "4c", 0, 0.1047, 0.25], ["Co", "4c", 0, 0.3119, 0.25], ["As", "4c", 0, 0.452, 0.25], ["As", "4c", 0, 0.7494, 0.25]], "relaxed_in": "r²SCAN", "starting_structure": "a calculated one from the Alexandria database"}, "values": {"is_altermagnet": false, "largest_spin_moment_within_a_sphere_μB": 0.93}, "ground_state": {"method": "r²SCAN", "program": "dft", "energy_above_hull_meV_per_atom": 68, "magnetic_order": "antiferromagnetic"}, "notes_on_the_results": {"notes": ["It isn't an altermagnet, since a translation takes one spin's atoms to the other's, which makes the two spins' bands the same at every k-point. None of the orders that were searched is one.", "The remaining notes are on the crystal's structure and ground state.", "In its magnetic order, a distortion strains the crystal by up to 0.8% and shifts atoms by up to 0.04 Å, which is averaged out in the structure that is given."]}}